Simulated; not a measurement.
{"property": "adsorption energy", "adsorbate": "SiMe2(NMe2)2", "adsorbate_name": "bis(dimethylamino)dimethylsilane", "adsorbate_formula": "C6H18N2Si", "surface": "TiN(111), with a full layer of O in the places of the next N, and H on one O in three", "series": ["Adsorption of SiMe2(NMe2)2 on the metals, nitrides and oxides that meet in selective deposition, changing the surface", "Adsorption of SiMe2(NMe2)2 on TiN(111), changing how the surface is ended"], "definition": "The energy of the slab with one adsorbate, less those of the relaxed clean slab and the free adsorbate, so that a negative one means binding. It has no zero-point, thermal or spin–orbit term.", "method": "Plane-wave PAW DFT, with a dipole correction and Gaussian smearing of 0.2 eV, extrapolated to none. r²SCAN+rVV10 relaxed the slabs at a cutoff of 570 eV with a shifted 2×2 mesh, and their energies are single points with a shifted 3×3 mesh. rev-vdW-DF2 and vdW-DF2 each relaxed the lowest structure and its references again, with no search of its own (so a looser form may be lower in it) and with the slab scaled to its own lattice, at 510 eV (570 for vdW-DF2). The free adsorbate is in a box, at Γ with 0.01 eV of smearing, relaxed from a conformer that the learned potential OrbMol chose. The DFT code's cutoffs are the middle of a smooth edge, and its single points have its search for lower electronic states. The slab's runs have no spin.", "slab": "The slab was cut from the bulk crystal, with 7 atomic layers, of which 4 are Ti. The lowest 3 are held at the bulk's places. A held layer of O covers its back. Its cell has 48 Ti, 36 N, 24 O and 4 H, and one adsorbate on one side, which is 1.08 per nm².", "search": "The learned potential PET-MAD with D3 and another learned potential proposed poses from 240 starts and 72 further moves. DFT took a few steps in 13 trials, and went on to relax 6. The search was for the whole molecule, and didn't look for its reactions, whose products may lie much lower. Starts were put in contact, so a barrier may lie between the gas and a structure here.", "known_errors": "This sort of face wasn't checked against measurements. On others r²SCAN+rVV10 mostly bound small adsorbates too strongly, with mean errors of 23% for atoms, radicals and CO on bare metals, 31% for other molecules there and 41% on bare conducting compounds. Against the RPA on its own structures, on Cu, Ru, Mo and TiN, r²SCAN+rVV10 bound molecules more strongly by 0.42 eV on average (44%, in 38 cases), and atoms and radicals by 0.45 eV (12%, in 17). rev-vdW-DF2 did so by 21% and 13%. In 70 random cases, two searches that were at least as thorough as this one differed by over 0.05 eV in five (by up to 1.2 eV, or about 50%), and in a sixth only one of them found a minimum with the molecule whole. So a lower structure is missed in a few per cent or more. In 25 cases, 1.3 to 2 times the area moved the energy by 0.02 eV on average (1%), and 0.19 at most. On ten metallic faces two more held layers moved CO's and O's energies by 0.06 eV on average (2%), and by 0.13 at most.", "notes": ["The full, ordered layer is an idealised ending."], "adsorption_energy_eV": {"r²SCAN+rVV10": -1.2, "rev-vdW-DF2": -1.09, "vdW-DF2": -1.01}, "agreement": "The 3 functionals agree on the sign. They span 0.19 eV, or 16% of r²SCAN+rVV10's value.", "lower_product_from_another_start": {"about": "So in r²SCAN+rVV10 the whole adsorbate is at best metastable. The barrier to this wasn't calculated and may be high, and other products may lie lower.", "binding": "It has become C6H19N2Si (with H from the slab, with no bond to the surface). Within the slab 1 O–H bond opened.", "energy_from_the_same_zero_eV": {"r²SCAN+rVV10": -1.27, "rev-vdW-DF2": -1.16, "vdW-DF2": -1.13}}, "log10_of_the_desorption_rate_per_s": {"about": "Only an estimate, which takes the binding energy for the barrier. Its prefactor of 1e16 per second is assumed, and could be off by two or three powers of ten. Each 0.1 eV of error in the energy is about another, and r²SCAN+rVV10 mostly binds too strongly, so the true rate is probably higher, and may lie outside the range. A reaction may come first.", "150 °C": {"r²SCAN+rVV10": 2, "range_over_the_functionals": [2, 4]}, "300 °C": {"r²SCAN+rVV10": 5, "range_over_the_functionals": [5, 7]}}, "in_r²SCAN+rVV10": {"geometry": {"about": "A bond here is a distance within 0.4 Å of the sum of two covalent radii, or 0.3 Å with H.", "binding": "No atom of it is within bonding distance of the surface. It accepts 1 hydrogen bond.", "hydrogen_bonds_ang": [{"surface O–H···N": 1.51}], "height_of_its_lowest_N_over_the_outermost_O_ang": 2.64, "its_most_changed_bonds_free_and_adsorbed_ang": {"Si–N": [[1.724, 1.794], [1.724, 1.713]], "C–N": [[1.445, 1.475], [1.448, 1.473], [1.445, 1.447], [1.448, 1.45]], "Si–C": [[1.871, 1.854], [1.871, 1.87]]}, "largest_move_in_the_slab_but_for_H_ang": {"Ti": 0.03}, "shortest_distance_to_its_periodic_images_ang": 3.92}, "parts_of_the_energy_eV": {"straining_the_slab": 0.27, "straining_the_adsorbate": 0.18, "between_its_periodic_images_without_the_slab": -0.02, "joining_the_two_in_those_shapes": -1.63}, "rVV10's_term_within_the_whole_eV": -0.61, "bader_charges_e": {"net_on_the_adsorbate's_atoms": 0.12, "at_its_closest_bonds_before_and_after": {"surface H (which had bonds to 1 O)": [0.61, 0.61], "adsorbate N (which had bonds to 2 C and 1 Si)": [-1.53, -1.44]}}, "dipole_of_the_free_adsorbate_debye": 0.06, "work_function_clean_and_covered_eV": [3.53, 2.9], "other_relaxed_structures": [{"binding": "No atom of it is within bonding distance of the surface. It accepts 2 hydrogen bonds.", "energy_from_the_same_zero_eV": -1.09}], "structure": {"about": "In Å, from the slab's nearest atom, with z along the outward normal.", "cell_ang": [[10.347, 0.0, 0.0], [-5.174, 8.961, 0.0], [0.0, 0.0, 31.0]], "adsorbate": ["Si -0.18 1.23 2.54", "C -0.73 0.65 4.23", "H -0.66 1.46 4.96", "H -1.78 0.33 4.19", "H -0.16 -0.20 4.61", "C -1.43 2.36 1.77", "H -2.35 1.83 1.50", "H -1.04 2.79 0.85", "H -1.68 3.16 2.47", "C 1.26 -0.93 1.70", "N -0.01 -0.22 1.50", "C -1.14 -1.15 1.62", "H 1.31 -1.79 1.03", "H 2.10 -0.27 1.47", "H 1.37 -1.29 2.74", "H -1.04 -1.93 0.86", "H -2.08 -0.63 1.43", "H -1.17 -1.62 2.61", "C 2.31 1.69 3.73", "N 1.33 2.04 2.72", "C 1.88 2.88 1.68", "H 1.86 1.08 4.51", "H 2.71 2.60 4.20", "H 3.16 1.14 3.30", "H 1.15 3.08 0.90", "H 2.75 2.41 1.19", "H 2.21 3.85 2.11"], "nearest_atoms_of_the_slab": ["H 0.00 0.00 0.00", "H 2.60 4.48 -0.10", "O 0.00 2.96 -1.17", "H -2.58 4.40 -0.10", "O 0.00 -3.01 -1.16", "O 2.59 1.46 -1.17", "O 2.59 -1.52 -1.17", "O 0.00 -0.02 -1.07", "O -2.59 -1.52 -1.18", "O -2.59 1.46 -1.17", "O 2.59 4.46 -1.07", "O -2.59 4.45 -1.06", "Ti -1.69 2.89 -2.21", "Ti 0.89 -1.56 -2.19", "Ti -1.68 -2.94 -2.20", "Ti 0.78 4.45 -2.20", "O 5.17 2.96 -1.17", "H 5.16 -0.04 -0.10", "Ti 0.89 1.51 -2.18", "Ti 3.49 2.89 -2.20", "Ti -1.77 -0.02 -2.18", "O 0.00 5.94 -1.17", "Ti 3.37 -0.03 -2.20"]}}, "as_the_other_functionals_relaxed_it": {"rev-vdW-DF2": {"lattice_longer_by_percent": 0.1, "distance_from_its_C_to_H_ang": 2.33}, "vdW-DF2": {"lattice_longer_by_percent": 2.5, "distance_from_its_H_to_Ti_ang": 3.31}}, "orbital_levels_from_the_vacuum_eV": {"about": "An empty level within 1.2 eV of the vacuum is left out.", "r²SCAN+rVV10": {"free_adsorbate": {"highest_filled": -4.92}}}, "runs_below": "They are those on the slab with its adsorbate, and any that ran out of memory. The references' had like inputs, and are left out with their warnings. The first steps were stopped after six on purpose, which the DFT code can call a failure.", "run_times": ["relaxations with a learned potential, and not DFT, 2 runs (139 atoms): 1 to 58 s each on one shared H100.", "anneals by molecular dynamics, and relaxations with a learned potential, and not DFT (139 atoms): 49 s on one shared H100.", "search for poses with the learned potential PET-MAD-S 1.6.0 and D3 (139 atoms): 1,503 s on 16 vCPUs (Intel Xeon).", "r²SCAN+rVV10 first steps from several poses in the DFT code, 4 runs (139 atoms): 350 to 1,208 s each on 8 vCPUs (AMD EPYC, Intel Xeon).", "r²SCAN+rVV10 relaxation, 6 runs (139 atoms): 81 to 628 s each on 8 vCPUs (AMD EPYC).", "run in the DFT code that needed more memory, 2 runs: 444 to 635 s each on 8 vCPUs (AMD EPYC).", "r²SCAN+rVV10 single point (139 atoms): 334 s on 16 vCPUs (AMD EPYC).", "r²SCAN+rVV10 single point, 2 runs (139 atoms): 753 to 1,008 s each on 8 vCPUs (Intel Xeon).", "rev-vdW-DF2 relaxation, 2 runs (139 atoms): 134 to 337 s each on 8 vCPUs (AMD EPYC, Intel Xeon).", "rev-vdW-DF2 single point, 2 runs (139 atoms): 95 to 97 s each on 8 vCPUs (AMD EPYC).", "vdW-DF2 relaxation, 2 runs (139 atoms): 503 to 598 s each on 8 vCPUs (AMD EPYC).", "vdW-DF2 single point, 2 runs (139 atoms): 66 to 73 s each on 16 vCPUs (AMD EPYC)."]}